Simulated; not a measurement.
{"formula": "KNa2BO3", "space_group": "Pmmn", "property": "point defect", "of": {"defect": "Mg on Na's site"}, "method": {"name": "DD-RSH-CAM supercell at one k-point, with the atoms held where r²SCAN left them after a search in PBEsol, and corrected for its size", "program": "VASP 6.6.1, with our DFT code for the band gap and the permittivities, and pydefect 0.10.1 for the correction", "known_error": "Seventeen donors' levels were 0.19 eV from measured ones on average, but the six deeper than 0.1 eV were 0.4 off and the worst 1.7."}, "notes": ["Charges from +1 to −1 were calculated, in a supercell of 56 atoms whose images lie 9.9 Å apart. There, at one mean-value k-point, away from Γ, VASP relaxed twelve defect structures with PBEsol, and then, with r²SCAN, the best at each charge that the defect held. A relaxation stops, often at its first step in the second functional, once it is predicted to gain under 4 meV more in the first or 8 meV in the second, and that gain is counted. One that runs out of steps may have up to 50 meV left. The size correction (after Kumagai and Oba) uses a static permittivity of 6.1 to 6.6 by axis.", "VASP then ran DD-RSH-CAM on four of the defect's structures and on the perfect cell, with the atoms held. Those are the states that were stable in r²SCAN or might become so, and the hybrid hasn't tested any other charge. The valence-band top is the perfect cell's highest level, moved by r²SCAN's step from its k-point to the true top, and the gap of 7.6 eV is DD-RSH-CAM's by our DFT code. DD-RSH-CAM's share of exact exchange falls from 100% at short range to 42% at long range, which is the inverse of the crystal's electronic permittivity, and is half way between at 0.4 Å.", "This Mg has its usual valence at a charge of +1, so at −1 the last electrons may be trapped on the host's atoms beside it, or lie in its own 3s shell. Only the nearest neighbours are listed, so longer bonds may be left out.", "In our tests on nine oxides of Zn, Cd or main-group metals, DD-RSH-CAM's gap was always wider than the measured one, by 0.7 eV on average. So this gap may be too wide, and levels may lie nearer one edge or both than is given.", "The remaining notes are on the crystal's structure and ground state.", "The gap in r²SCAN is typically 20 to 30% too narrow, by our tests."], "caution": "Some of these results are doubtful; see the notes after them.", "values": {"host_band_gap_eV": 7.57, "stable_charges": [1, -1], "further_charges_may_be_stable": true, "transition_levels": [{"charges": "+1/-1", "above_valence_band_eV": 6.74, "below_conduction_band_eV": 0.83}]}, "structure": {"origin_choice": 2, "cell": {"a": 5.581, "b": 5.983, "c": 5.55}, "sites": [["K", "2a", 0.25, 0.25, 0.0779], ["Na", "4e", 0.25, 0.5208, 0.6255], ["B", "2b", 0.25, 0.75, 0.2041], ["O", "2b", 0.25, 0.75, 0.9558], ["O", "4f", 0.5371, 0.25, 0.6648]], "relaxed_in": "r²SCAN", "starting_structure": "a measured one from the Crystallography Open Database"}, "ground_state": {"method": "r²SCAN", "program": "our DFT code", "energy_above_hull_meV_per_atom": 0, "magnetic_order": "none"}, "notes_on_the_results": {"notes": ["As the Fermi level rises through the gap, the defect's charge goes from +1 to −1. (+1/−1) lies 6.74 eV above the valence-band top and 0.83 eV below the conduction-band bottom. It takes more than one electron at once (negative U), and there the charge 0 lies 0.26 eV higher.", "Counting from the valence-band top, the study from r²SCAN's energies, in HSE06's gap of 4.7 eV, has (+1/0) at 4.21 eV. That puts (+1/0) 0.46 eV below HSE06's conduction-band bottom. That study's energy at a charge of 0 isn't plain r²SCAN's, whose self-interaction tends to spread a carrier. The trapped electron's energy is taken from its orbital, as calculated in the same structure without that carrier. Not all of that study's levels are settled.", "At a charge of +1, it has 5 O at 1.99 to 2.24 Å, 1 B at 2.58 Å and 1 Na at 2.79 Å, where Na had 5 O at 2.29 to 2.43 Å, 1 B at 2.71 Å and 1 Na at 2.74 Å. At a charge of −1, it has 3 O at 2.03 to 2.14 Å, 1 Na at 2.79 Å and 1 B at 2.81 Å, where Na had 5 O at 2.29 to 2.43 Å, 1 B at 2.71 Å and 1 Na at 2.74 Å (of which 2 O are now 3.18 to 3.65 Å away), and 2 O atoms have moved 1.1 to 1.3 Å away from the defect's site.", "With self-interaction taken out, the study in r²SCAN traps an electron 0.46 eV from the conduction-band bottom, at a charge of 0. Methods can differ by half an eV or more on such a carrier, even on one structure.", "No starting structure put a second electron into the first one's distortion, so a state with two may lie lower than any here, which would deepen its level or add one."]}, "run_times": {"this_property": ["Our DFT code, r²SCAN DFPT permittivity and Born charges with their ground state (14 atoms, 54 k-points, further k-points of its own for the field's response): 12 s on 16 vCPUs (AMD EPYC).", "Our DFT code, RPA@r²SCAN dielectric matrix at one q-point with its ground state (14 atoms, 2 k-points, 773 empty bands, 150 eV screening cutoff): 10 s on 16 vCPUs (AMD EPYC).", "Our DFT code, DD-RSH-CAM single point (14 atoms, 36 k-points): 26 s on 16 vCPUs (AMD EPYC).", "Our DFT code, r²SCAN single point (14 atoms, 54 k-points): 7 s on 4 vCPUs (AMD EPYC).", "Our DFT code, HSE06 single point (14 atoms, 36 k-points): 19 s on 16 vCPUs (AMD EPYC).", "Our DFT code, r²SCAN single point with band energies (14 atoms, 108 k-points, bands at 4 k-points): 9 s on 4 vCPUs (AMD EPYC).", "Our DFT code, r²SCAN DFPT Γ-point phonons, permittivity and Born charges with their ground state (14 atoms, 54 k-points, further k-points of its own for the field's response): 24 s on 16 vCPUs (AMD EPYC).", "pydefect, finite-size charge corrections, 16 runs: 2 to 3 s each on 4 vCPUs (AMD EPYC), summing to 33 s.", "Its runs, timed or not, include those on the perfect crystal, and the semilocal search for the defect's structures."]}}